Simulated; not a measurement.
{"formula": "Na4SnO3", "space_group": "Cc", "property": "elastic stiffness", "method": {"name": "r²SCAN, from the stresses under strains of about 1% with the atoms relaxed, at 0 K", "program": "dft", "known_error": "In our tests of r²SCAN on semiconductors and insulators without moments, the bulk modulus was typically 6% from the measured one (167 crystals), and the shear modulus 4%, mostly too high (57)."}, "notes": ["The constants are the independent ones, in Voigt's notation, with x along a and y in the plane of a and b.", "The first three moduli are a polycrystal's, as Hill's means of Reuss's and Voigt's bounds, and they give the sound speeds and the Debye temperature. The hydrostatic bulk modulus is a single crystal's, in the limit of zero pressure. The minimum conductivity is Cahill's estimate of what vibrations alone would carry in the same solid fully disordered, at high temperature, and isn't the crystal's.", "An elastically stable crystal can still have unstable vibrations.", "The values leave out spin–orbit coupling.", "The remaining notes are on the crystal's structure and ground state.", "The gap in r²SCAN is typically 20 to 30% too narrow, by our tests."], "values": {"bulk_modulus_GPa": 39.5, "shear_modulus_GPa": 24.1, "young_modulus_GPa": 60.0, "poisson_ratio": 0.25, "elastically_stable": true, "elastic_constants_GPa": {"C11": 77.8, "C12": 25.1, "C13": 24.8, "C22": 51.5, "C23": 26.0, "C33": 83.2, "C44": 25.3, "C55": 25.8, "C66": 27.2, "C15": 4.2, "C25": -0.5, "C35": 8.3, "C46": -0.3}, "density_g_per_cm3": 3.25, "hydrostatic_bulk_modulus_GPa": 38.5, "bulk_modulus_bounds_GPa": [38.5, 40.5], "shear_modulus_bounds_GPa": [23.4, 24.8], "universal_anisotropy_index": 0.34, "bulk_over_shear_modulus": 1.64, "young_moduli_along_x_y_z_GPa": [63.1, 38.6, 65.5], "linear_compressibilities_along_x_y_z_per_TPa": [6.86, 12.9, 6.23], "longitudinal_sound_speed_km_per_s": 4.69, "transverse_sound_speed_km_per_s": 2.72, "mean_sound_speed_km_per_s": 3.02, "debye_temperature_K": 353, "minimum_lattice_thermal_conductivity_W_per_m_K": 0.87}, "structure": {"cell": {"a": 5.785, "b": 16.627, "c": 5.852, "beta": 110.08}, "sites": [["Na", "4a", 0, 0.0338, 0], ["Na", "4a", 0.017, 0.4565, 0.0328], ["Na", "4a", 0.0184, 0.2467, 0.0049], ["Na", "4a", 0.4681, 0.3591, 0.0601], ["Sn", "4a", 0.0209, 0.3574, 0.5039], ["O", "4a", 0.222, 0.3396, 0.283], ["O", "4a", 0.2541, 0.4343, 0.7408], ["O", "4a", 0.2773, 0.0623, 0.7907]], "relaxed_in": "r²SCAN", "starting_structure": "a calculated one from the Materials Project"}, "ground_state": {"method": "r²SCAN", "program": "dft", "energy_above_hull_meV_per_atom": 0, "magnetic_order": "none"}, "run_times": {"this_property": ["r²SCAN relaxation in a fixed cell for the elastic constants (16 atoms, 75 k-points, 4 steps): 36 s on 4 vCPUs (Intel Xeon 6975P-C).", "r²SCAN relaxation in a fixed cell for the elastic constants, 8 runs (16 atoms, 75 k-points): from 9 s (4 steps) to 35 s (5 steps) on 16 vCPUs, summing to 3.0 min.", "Together these used 50 vCPU-minutes."]}}